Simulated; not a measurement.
{"formula": "Sr9As4S15", "space_group": "R3m", "property": "electronic permittivity and Born charges", "method": {"name": "HSE06 perturbation theory, with the ions held, on the structure from r²SCAN+rVV10", "program": "dft", "known_error": "In our tests of HSE06 on 19 crystals without moments, the electronic permittivity was typically 2% from the measured one, and at worst 35% too low."}, "notes": ["The indices and the reflectance, at normal incidence, hold well below the gap and above the vibrations, and the polarisability is by Clausius and Mossotti's relation. A single permittivity is a mean over directions, and the single index and the reflectance follow from the mean electronic permittivity. The principal indices are listed lowest first, and the birefringence is their spread.", "Tensors have x along a and y in the plane of a and b, and a Born tensor is that of the atom at its site's listed position, with a row for each direction of the field. An element's sites are numbered in the structure's order.", "The structure's stability wasn't tested in HSE06.", "The remaining notes are on the crystal's structure and ground state.", "The gap in r²SCAN+rVV10 is typically 20 to 30% too narrow, by our tests."], "caution": "Some of these results are doubtful; see the notes after them.", "structure": {"cell": {"a": 18.093, "c": 7.6}, "sites": [["Sr", "9b", 0.0844, 0.9156, 0], ["Sr", "18c", 0.1065, 0.4221, 0.1534], ["As", "3a", 0, 0, 0.5822], ["As", "9b", 0.1923, 0.8077, 0.7145], ["S", "9b", 0.146, 0.854, 0.3019], ["S", "9b", 0.2522, 0.7478, 0.891], ["S", "9b", 0.2694, 0.7306, 0.3888], ["S", "18c", 0.0264, 0.4197, 0.5011]], "relaxed_in": "r²SCAN+rVV10", "starting_structure": "a guess, made by putting other elements into another crystal's structure, and relaxing or resizing it with learned potentials"}, "values": {"electronic_permittivity": 4.91, "refractive_index": 2.22, "principal_refractive_indices": [2.191, 2.228, 2.228], "birefringence": 0.037, "reflectance_below_the_gap": 0.143, "electronic_polarisability_Å3_per_formula_unit": 97.0, "electronic_permittivity_tensor": [[4.96, 0, 0], [0, 4.96, 0], [0, 0, 4.8]], "born_charges_e": [{"site": "Sr1", "mean": 2.51, "tensor": [[2.59, -0.1, 0.25], [-0.1, 2.48, -0.14], [0.19, -0.11, 2.45]]}, {"site": "Sr2", "mean": 2.45, "tensor": [[2.57, -0.21, -0.21], [0.14, 2.18, 0.16], [-0.04, -0.09, 2.58]]}, {"site": "As1", "mean": 1.64, "tensor": [[2.16, 0, 0], [0, 2.16, 0], [0, 0, 0.61]]}, {"site": "As2", "mean": 2.0, "tensor": [[2.24, -0.03, 0.12], [-0.03, 2.21, -0.07], [0.4, -0.23, 1.56]]}, {"site": "S1", "mean": -2.5, "tensor": [[-2.31, -0.18, -0.01], [-0.18, -2.52, 0.01], [-0.03, 0.02, -2.68]]}, {"site": "S2", "mean": -1.92, "tensor": [[-2.03, 0.25, -0.47], [0.25, -1.74, 0.27], [-0.28, 0.16, -2.0]]}, {"site": "S3", "mean": -1.82, "tensor": [[-2.15, 0.35, 0.4], [0.35, -1.74, -0.23], [0.05, -0.03, -1.57]]}, {"site": "S4", "mean": -1.85, "tensor": [[-2.26, 0.49, -0.35], [0.38, -1.73, 0.02], [-0.09, 0, -1.57]]}]}, "ground_state": {"method": "r²SCAN+rVV10", "program": "dft", "energy_above_hull_meV_per_atom": 0, "magnetic_order": "none"}, "notes_on_the_results": {"notes": ["Those differ slightly, which adds to the error of any difference between the runs, and can by itself fail a check.", "The field's k-mesh was a little too coarse. So HSE06's response is corrected by two thirds of the change that r²SCAN shows from that mesh to a converged one, since HSE06's electronic permittivity changed by about that share in our tests. Uncorrected, the mean electronic permittivity is 4.83."]}, "run_times": {"this_property": ["HSE06 single point (28 atoms, 7 k-points): 44 s on 16 vCPUs (Intel Xeon).", "HSE06 DFPT permittivity and Born charges with their ground state (28 atoms, 7 k-points): 16 min on 32 vCPUs (Intel Xeon).", "r²SCAN DFPT permittivity and Born charges with their ground state (28 atoms, 7 k-points): 55 s on 16 vCPUs (AMD EPYC).", "r²SCAN DFPT permittivity and Born charges with their ground state (28 atoms, 28 k-points, further k-points of its own for the field's response): 52 s on 16 vCPUs (Intel Xeon).", "Together these used 9.1 vCPU-hours."]}}